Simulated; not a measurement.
{"title": "Solution and diffusion of Br in amorphous W₂N", "host": "amorphous W₂N", "guest": "Br", "method": "Plane-wave PAW DFT in VASP 6.6.1, as means over periodic cells of 100 to 120 atoms that learned potentials quenched. The learned potential PET-MAD-S 1.6 mapped the guest's sites and hops. r²SCAN chose among them, and relaxed the lowest site and the highest saddle. PBEsol and RPBE are single points on those structures, scaled to their own volumes of the host, and may themselves prefer others. The searches, relaxations and vibrations used 400 eV, the k-point (¼, ¼, ¼), Gaussian smearing of 0.15 eV and, for most elements, cheaper PAW files. The final single points used 500 eV, a shifted 2×2×2 mesh and smearing of 0.1 eV, extrapolated to none, with the files N_GW_new, Br_GW, W_sv. Atoms were moved without spin. r²SCAN's final run was repeated from starting moments for the glass alone, and for another structure if that or a rough test of its own gained over 0.01 eV. The lower counts, and the other methods have no spin. r²SCAN favours moments, so a few μB in a cell needn't mean that the real glass is magnetic. The potential's own forces on the glass alone were subtracted from it, and we added weak springs against the glass's rearrangements, which it puts too low. Sites and tops were ranked by DFT's single points, less the potential's estimate of their further relaxation, and it also chose the steps of DFT's relaxations. The highest saddle was converged on DFT's forces, has a negative curvature along its mode, and was relaxed to both sides. The energies of the other sites and tops are r²SCAN's single points at structures that the potential relaxed, and so are too high, and can lie over the converged saddle. The chain's neighbours and jumps are all the potential's, and its sample of places is spread evenly over the potential's ranking.", "lab_check": "This sort of case hasn't been checked against measurements. For H in metallic glasses, the same calculation mostly gave barriers that were too high, by 30 to 80%, and too low a D.", "known_errors": "Six cells with H, O or F were repeated in r²SCAN in four ways: on a 3×3×3 mesh, at 600 eV with more exact PAW files, relaxed on the final settings, and in a second program (our DFT code). The activation energy of diffusion moved by at most 0.08 eV or 6%, and the solution energy by at most 0.03 eV or 14% for H, and 0.11 eV or 3% for O and F. The search can err by more. A harder map, from another seed, changed neither energy in three cells with H. In six with O or F it left the solution energy alone, and changed the activation energy by −7 to +3%, or once by −13% through a fall of the glass's own. In three with Cl it moved the solution energy by −0.9 to +0.2 eV (up to 70%), and the activation energy by −8 to +39%. Relaxing four more sites in DFT gave a lower total energy in 2 of 12 cells with O or F, by 8 and 24% of the activation energy, perhaps through falls of the glass's own. No other guest had these tests. They came before a further search, with the guest in each host atom's place, which a cell names if it had it. Between the cells of one glass, the activation energy of diffusion has a standard deviation of about 15%. The solution energy's is 0.06 eV for H in alloys and 0.2 eV in nitrides and carbides (of a typical 0.4 eV), 0.2 to 0.3 eV for N, O and F (about 10%), 0.3 to 0.4 eV for B, C and Cl (35 to 50%), and 0.2, 0.45 and 0.7 eV for He, S and Ar (about 20%). Br's is 0.7 eV, as large as its typical value. A smaller difference between two hosts may be chance.", "the_host": {"cells": "3 periodic cells with no surface, chosen from four or five for a low energy and no strong Bragg peak, though so small a cell can be partly ordered or demixed. Learned potentials quenched them from the melt (PET-MAD-S 1.6 at about 300 K/ps), with springs to keep hot anions from pairing. The learned PET-MAD-S 1.6 annealed each briefly and kept whichever of 520 or more local disturbances, swaps of unlike atoms among them, lowered it, and r²SCAN relaxed it to about zero stress, in our DFT code, which also gave its density and modulus. Such a glass can still settle further, and a deposited film can be more porous, less pure or crystalline.", "atoms_in_a_cell": {"N": 36, "W": 72}, "density_g_cm3": 16.05, "rough_bulk_modulus_GPa": 280.0}, "definitions": "The guest is one added, neutral atom in a cell of fixed size. No atom is taken out, so a slow reaction with the film could end lower. Its solution energy is that of the lowest site found, over the glass and one atom's share of Br₂ gas, in the same method. The activation energy of permeation is that of the highest saddle on the lowest chain of hops found that repeats without end, in whichever direction is easiest, from the same zero, and can be negative. That of diffusion is the difference of the two. Both are for a dilute guest that has found the lowest site, with no pores, surfaces or other guests, and none of the three includes vibrations. A chain restores the glass once in each period, so any easier way that leaves it changed, as by trading places with its atoms, is missed. Sites at which the potential shows that the glass has had a fall of its own aren't used. Where DFT still finds that the glass's moves at the site or the saddle lower it without the guest, that energy counts from the lower glass. The guest's own damage can hide such a fall, and none is taken out of the total energies of the chain and the other places. Vibrations are the guest's own, harmonic, with the host held, and at the saddle the two highest count. All three can be real there, since the unstable mode also moves the host. A zero-point term is to be added to its energy. D can be off by several orders of magnitude, and by most when cold. It's the chain's mean squared jump times the quantum harmonic rate from the lowest site over the highest saddle, with no tunnelling, no other sites filled and no other saddles. Its mean over the cells is geometric. A partial volume comes from the rise in pressure and the host's rough bulk modulus, and so does the estimated change at a relaxed volume, which isn't included in any value. Neighbours are at most 15% farther than the nearest atom, or 28% once each distance is divided by the sum of the two covalent radii. atoms_near gives the x, y and z from the guest, in Å, of the atoms within 3.4 Å. Charges are Bader's.", "means_over_the_cells": {"solution_energy_eV": {"PBEsol": 0.67, "RPBE": 1.41}, "activation_energy_of_permeation_eV": {"r²SCAN": 5.62, "PBEsol": 5.06, "RPBE": 5.64}, "activation_energy_of_diffusion_eV": {"r²SCAN": 4.64, "PBEsol": 4.22, "RPBE": 4.3}, "zero-point_terms_eV": {"r²SCAN": {"solution_energy": 0.02, "activation_energy_of_permeation": 0.03, "activation_energy_of_diffusion": 0.01}}, "log10_of_D_in_m²_per_s": {"25 °C": {"r²SCAN": -86.1, "PBEsol": -79.0, "RPBE": -80.4, "spread": 7.1}, "100 °C": {"r²SCAN": -70.3, "PBEsol": -64.6, "RPBE": -65.8, "spread": 5.7}, "400 °C": {"r²SCAN": -42.4, "PBEsol": -39.2, "RPBE": -39.9, "spread": 3.2}}, "log10_of_the_ideal_gas's_pressure_in_bar_that_half_fills_the_lowest_site": {"25 °C": {"r²SCAN": 41.9, "PBEsol": 32.8, "RPBE": 58.0, "spread": 25.2}, "100 °C": {"r²SCAN": 35.4, "PBEsol": 28.1, "RPBE": 48.2, "spread": 20.1}, "400 °C": {"r²SCAN": 23.7, "PBEsol": 19.7, "RPBE": 30.8, "spread": 11.1}}}, "methods_agree_on_the_sign_of": {"solution_energy": true, "activation_energy_of_permeation": true}, "methods'_spread_as_a_%_of_the_activation_energy_of_diffusion": 9, "by_cell": {"cell 1": {"search": "On the potential, 220 starts, 100 shakes of the lower sites and 643 rough paths gave sites at 96 places over 1 Å apart, and 27 saddles. No saddles were found to join 21 of the paths that were refined, which count by their highest points. Of its 219 minima, 5 weren't used, as the glass there had made a move that, on the potential, also lowers it without the guest. In its further search for the lowest site, 1077 starts had the guest in a host atom's place, and that atom in a hole beside it.", "solution_energy_eV": {"PBEsol": 0.19, "RPBE": 1.19}, "no_activation_energy": "DFT converged no saddle at the highest top of the lowest chain. r²SCAN's single point at the potential's structure for that top lies 5.65 eV over the lowest site, in total energy on the searches' settings.", "r²SCAN": {"lowest_site": {"neighbours_Å": "W 2.47, W 2.57, W 2.72, N 2.81, W 3.11", "charge_e": -0.52, "cell's_moment_μB": {"with_the_guest": 0.0, "glass_alone": 0.0}, "wavenumbers_per_cm": "146, 151, 238", "partial_volume_Å³": 11.4, "estimated_change_at_a_relaxed_volume_eV": -0.2, "host's_largest_move_Å": "N 2.66", "without_the_guest": "the glass relaxes to another state, at +0.39 eV on the searches' settings, and with only some of those moves to one at -0.40", "atoms_near": "W -1.38 1.80 0.96; W 1.54 1.77 1.07; W 1.44 0.41 -2.27; N 0.35 -1.52 -2.34; N 1.35 0.33 2.50; N 0.62 -2.80 0.19; W 1.83 -2.19 -1.23; N -1.16 -1.36 2.58; N -2.51 0.53 -1.92; N 0.23 3.20 0.40; W -1.17 -0.51 -3.02; N -0.22 1.36 -3.04; W -3.32 0.32 -0.10; N 2.93 -1.57 0.58"}, "total_energies_over_the_lowest_site's_on_the_searches'_settings_eV": {"an_even_sample_of_the_places": [["2 N, 4 W", 1.97], ["2 N, 7 W", 2.25], ["2 N, 7 W", 2.83], ["3 N, 7 W", 3.7], ["2 N, 8 W", 4.62], ["1 N, 7 W", 5.42], ["4 N, 3 W", 5.48], ["1 N, 5 W", 6.33], ["1 N, 7 W", 6.23], ["1 N, 5 W", 6.72]]}}}, "cell 2": {"search": "On the potential, 220 starts, 100 shakes of the lower sites and 776 rough paths gave sites at 100 places over 1 Å apart, and 16 saddles. No saddles were found to join 6 of the paths that were refined, which count by their highest points. Of its 253 minima, 1 wasn't used, as the glass there had made a move that, on the potential, also lowers it without the guest. In its further search for the lowest site, 1119 starts had the guest in a host atom's place, and that atom in a hole beside it.", "solution_energy_eV": {"PBEsol": 0.96, "RPBE": 1.7}, "no_activation_energy": "DFT converged no saddle at the highest top of the lowest chain. r²SCAN's single point at the potential's structure for that top lies 6.28 eV over the lowest site, in total energy on the searches' settings.", "r²SCAN": {"lowest_site": {"neighbours_Å": "W 2.59, W 2.59, N 2.84, N 2.90, N 2.95, N 2.96, W 2.97", "charge_e": -0.53, "cell's_moment_μB": {"with_the_guest": 0.0, "glass_alone": 0.0}, "wavenumbers_per_cm": "148, 186, 192", "partial_volume_Å³": 14.4, "estimated_change_at_a_relaxed_volume_eV": -0.25, "host's_largest_move_Å": "N 2.06", "without_the_guest": "the glass relaxes to another state, at +0.83 eV on the searches' settings, and with only some of those moves to one at -0.51"}, "total_energies_over_the_lowest_site's_on_the_searches'_settings_eV": {"an_even_sample_of_the_places": [["3 N, 6 W", 1.51], ["6 W", 2.56], ["3 N, 5 W", 3.61], ["3 N, 6 W", 3.18], ["4 N, 6 W", 4.5], ["3 N, 4 W", 4.36], ["3 N, 6 W", 5.45], ["2 N, 6 W", 5.8], ["1 N, 6 W", 6.41], ["7 W", 6.99]]}}}, "cell 3": {"search": "On the potential, 220 starts, 100 shakes of the lower sites and 682 rough paths gave sites at 112 places over 1 Å apart, and 68 saddles. No saddles were found to join 24 of the paths that were refined, which count by their highest points. In its further search for the lowest site, 1129 starts had the guest in a host atom's place, and that atom in a hole beside it.", "solution_energy_eV": {"RPBE": 1.34}, "activation_energy_of_permeation_eV": {"r²SCAN": 5.62, "PBEsol": 5.06, "RPBE": 5.64}, "activation_energy_of_diffusion_eV": {"r²SCAN": 4.64, "PBEsol": 4.22, "RPBE": 4.3}, "r²SCAN": {"lowest_site": {"neighbours_Å": "W 2.55, W 2.68, W 2.73, N 2.89, W 2.93, W 2.95, W 3.21", "charge_e": -0.55, "cell's_moment_μB": {"with_the_guest": 0.0, "glass_alone": 0.0}, "wavenumbers_per_cm": "119, 156, 202", "partial_volume_Å³": 20.4, "estimated_change_at_a_relaxed_volume_eV": -0.46, "host's_largest_move_Å": "N 2.69", "without_the_guest": "the glass relaxes to another state, at +0.00 eV on the searches' settings", "atoms_near": "W 2.21 -1.23 -0.26; W -1.66 0.22 -2.09; W -0.16 -2.58 0.88; N -0.54 2.07 1.94; W -2.26 1.04 1.55; W 1.07 2.64 0.78; N -0.58 -1.62 -2.45; N -1.26 -0.24 2.71; N -2.14 -2.07 0.58; N -0.28 2.97 -0.71; N -2.77 1.37 -0.60; W 0.64 2.07 -2.37"}, "highest_saddle": {"neighbours_Å": "W 2.37, W 2.38, W 2.43, N 2.46, N 2.50, W 2.92, W 3.00", "charge_e": -0.52, "cell's_moment_μB": {"with_the_guest": 0.0, "glass_alone": 0.0}, "wavenumbers_per_cm": "115, 240, 328", "partial_volume_Å³": 24.0, "estimated_change_at_a_relaxed_volume_eV": -0.56, "host's_largest_move_Å": "W 1.20", "without_the_guest": "the glass relaxes to another state, at -0.20 eV on the searches' settings"}, "total_energies_over_the_lowest_site's_on_the_searches'_settings_eV": {"an_even_sample_of_the_places": [["3 N, 6 W", 2.66], ["4 N, 5 W", 2.9], ["4 N, 5 W", 3.1], ["2 N, 5 W", 3.65], ["2 N, 6 W", 4.19], ["3 N, 5 W", 4.05], ["3 N, 5 W", 4.99], ["1 N, 5 W", 5.1], ["3 N, 5 W", 5.57], ["2 N, 5 W", 7.02]], "one_period_of_the_chain": [{"from": "2 N, 6 W", "site_eV": 3.32, "jump_Å": 2.4, "through": "2 N, 5 W", "converged_saddle_eV": 4.32}, {"from": "4 N, 7 W", "site_eV": 3.83, "jump_Å": 0.1, "through": "4 N, 7 W", "top_eV": 4.48}, {"from": "4 N, 7 W", "site_eV": 4.33, "jump_Å": 0.1, "through": "4 N, 7 W", "top_eV": 4.37}, {"from": "3 N, 6 W", "site_eV": 3.83, "jump_Å": 1.9, "through": "1 N, 5 W", "rough_path's_top_eV": 4.59}, {"from": "6 W", "site_eV": 4.19, "jump_Å": 0.2, "saddle": "none on the potential"}, {"from": "7 W", "site_eV": 4.16, "jump_Å": 1.5, "through": "7 W", "top_eV": 4.31}, {"from": "7 W", "site_eV": 3.36, "jump_Å": 0.2, "saddle": "none on the potential"}, {"from": "7 W", "site_eV": 3.32, "jump_Å": 2.1, "through": "8 W", "top_eV": 4.32}, {"from": "6 W", "site_eV": 3.0, "jump_Å": 1.0, "through": "7 W", "top_eV": 2.95}, {"from": "6 W", "site_eV": 3.01, "jump_Å": 0.3, "through": "7 W", "top_eV": 2.97}, {"from": "7 W", "site_eV": 2.92, "jump_Å": 2.9, "through": "6 W", "top_eV": 4.28}, {"from": "1 N, 8 W", "site_eV": 3.23, "jump_Å": 0.0, "through": "1 N, 7 W", "top_eV": 3.15}, {"from": "1 N, 7 W", "site_eV": 3.01, "jump_Å": 0.6, "saddle": "none on the potential"}, {"from": "6 W", "site_eV": 2.94, "jump_Å": 0.7, "through": "7 W", "top_eV": 2.67}, {"from": "1 N, 6 W", "site_eV": 2.74, "jump_Å": 0.1, "through": "6 W", "top_eV": 2.84}, {"from": "1 N, 6 W", "site_eV": 2.51, "jump_Å": 0.3, "through": "6 W", "top_eV": 3.1}, {"from": "5 W", "site_eV": 3.2, "jump_Å": 0.4, "through": "5 W", "top_eV": 3.52}, {"from": "5 W", "site_eV": 3.31, "jump_Å": 2.8, "through": "5 W", "top_eV": 3.94}, {"from": "3 N, 6 W", "site_eV": 2.0, "jump_Å": 0.7, "through": "3 N, 7 W", "top_eV": 3.42}, {"from": "2 N, 6 W", "site_eV": 2.42, "jump_Å": 0.7, "through": "2 N, 6 W", "rough_path's_top_eV": 4.46}, {"from": "3 N, 8 W", "site_eV": 3.55, "jump_Å": 0.1, "through": "2 N, 8 W", "top_eV": 3.78}, {"from": "2 N, 8 W", "site_eV": 3.52, "jump_Å": 1.8, "through": "2 N, 8 W", "rough_path's_top_eV": 3.8}, {"from": "3 N, 4 W", "site_eV": 2.68, "jump_Å": 0.2, "through": "3 N, 5 W", "top_eV": 3.35}, {"from": "3 N, 4 W", "site_eV": 3.42, "jump_Å": 1.3, "through": "3 N, 5 W", "top_eV": 3.94}, {"from": "3 N, 5 W", "site_eV": 3.53, "jump_Å": 2.4, "through": "5 N, 6 W", "rough_path's_top_eV": 4.77}, {"from": "6 N, 5 W", "site_eV": 2.52, "jump_Å": 0.0, "through": "6 N, 5 W", "top_eV": 2.52}, {"from": "6 N, 5 W", "site_eV": 2.41, "jump_Å": 0.2, "through": "6 N, 4 W", "top_eV": 2.74}, {"from": "6 N, 5 W", "site_eV": 2.7, "jump_Å": 0.7, "through": "5 N, 5 W", "rough_path's_top_eV": 3.12}, {"from": "4 N, 5 W", "site_eV": 2.64, "jump_Å": 2.2, "through": "3 N, 3 W", "rough_path's_top_eV": 3.8}, {"from": "6 N, 6 W", "site_eV": 3.25, "jump_Å": 0.6, "through": "5 N, 6 W", "top_eV": 4.56}, {"from": "4 N, 5 W", "site_eV": 4.4, "jump_Å": 2.5, "through": "1 N, 3 W", "converged_saddle_eV": 4.3}, {"from": "1 N, 5 W", "site_eV": 4.24, "jump_Å": 1.6, "through": "1 N, 7 W", "top_eV": 4.36}, {"from": "1 N, 8 W", "site_eV": 3.76, "jump_Å": 0.8, "through": "2 N, 8 W", "top_eV": 3.83}, {"from": "2 N, 8 W", "site_eV": 3.7, "jump_Å": 0.1, "saddle": "none on the potential"}, {"from": "1 N, 8 W", "site_eV": 4.17, "jump_Å": 1.4, "through": "6 W", "top_eV": 4.39}, {"from": "5 W", "site_eV": 4.36, "jump_Å": 1.3, "through": "6 W", "top_eV": 4.31}, {"from": "1 N, 5 W", "site_eV": 4.11, "jump_Å": 0.0, "through": "1 N, 5 W", "top_eV": 4.31}, {"from": "1 N, 5 W", "site_eV": 4.16, "jump_Å": 0.0, "through": "1 N, 5 W", "top_eV": 4.21}, {"from": "1 N, 5 W", "site_eV": 4.05, "jump_Å": 1.0, "through": "1 N, 6 W", "top_eV": 4.71}, {"from": "1 N, 7 W", "site_eV": 4.92, "jump_Å": 2.2, "through": "1 N, 6 W", "top_eV": 4.75}, {"from": "3 N, 7 W", "site_eV": 3.22, "jump_Å": 0.1, "through": "3 N, 7 W", "top_eV": 3.4}, {"from": "3 N, 7 W", "site_eV": 3.37, "jump_Å": 0.9, "through": "3 N, 7 W", "top_eV": 3.47}, {"from": "2 N, 8 W", "site_eV": 3.12, "jump_Å": 0.2, "through": "2 N, 8 W", "rough_path's_top_eV": 3.44}, {"from": "2 N, 8 W", "site_eV": 2.93, "jump_Å": 0.9, "through": "2 N, 5 W", "top_eV": 3.41}]}}}}, "doubts": ["Some of these results are doubtful; see the notes after them."], "notes_on_the_results": {"doubts": ["In cell 1, some or all of the glass's moves at the lowest site lead, without the guest, to a state 0.39 eV lower in r²SCAN. That energy counts from the lower glass, and the values that rest on it are unsure by as much.", "In cell 1, at the lowest site one of the host's N atoms has moved 2.7 Å, to another place. The search can miss lower sites of that sort, and the way to this one wasn't calculated.", "In cell 2, some or all of the glass's moves at the lowest site lead, without the guest, to a state 0.54 eV lower in r²SCAN. That energy counts from the lower glass, and the values that rest on it are unsure by as much.", "In cell 2, at the lowest site one of the host's N atoms has moved 2.1 Å, to another place. The search can miss lower sites of that sort, and the way to this one wasn't calculated.", "In cell 3, some or all of the glass's moves at the highest saddle lead, without the guest, to a state 0.07 eV lower in r²SCAN. That energy counts from the lower glass, and the values that rest on it are unsure by as much.", "In cell 3, at the lowest site one of the host's N atoms has moved 2.7 Å, to another place. The search can miss lower sites of that sort, and the way to this one wasn't calculated.", "The mean activation energies are over only 1 of the 3 cells."]}, "run_times": ["r²SCAN relaxation of the glass alone, in VASP, 3 runs (108 atoms): 594 to 3,598 s each on 16 vCPUs (Intel Xeon).", "a map of the guest's sites and hops on the learned potential PET-MAD-S 1.6, 3 runs (109 atoms): 3,339 to 7,562 s each on 32 vCPUs (AMD EPYC, Intel Xeon).", "r²SCAN single points, relaxations and vibrations at the guest's sites, in VASP, 6 runs (109 atoms): 816 to 2,740 s each on 32 vCPUs (AMD EPYC, Intel Xeon).", "final r²SCAN single point without spin, in VASP, 13 runs (108 to 109 atoms): 782 to 1,815 s each on 32 vCPUs (AMD EPYC, Intel Xeon).", "final r²SCAN single point with spin, in VASP, 3 runs (108 atoms): 2,377 to 2,648 s each on 32 vCPUs (AMD EPYC, Intel Xeon).", "r²SCAN single points with and without spin, in VASP, 10 runs (108 to 109 atoms): 411 to 999 s each on 16 vCPUs (AMD EPYC, Intel Xeon).", "final PBEsol single point without spin, in VASP, 13 runs (108 to 109 atoms): 405 to 642 s each on 32 vCPUs (AMD EPYC, Intel Xeon).", "final RPBE single point without spin, in VASP, 13 runs (108 to 109 atoms): 505 to 1,449 s each on 32 vCPUs (AMD EPYC, Intel Xeon).", "r²SCAN relaxation of the glass with its guest taken out, in VASP, 25 runs (108 atoms): 678 to 2,608 s each on 16 vCPUs (AMD EPYC, Intel Xeon).", "r²SCAN single points, saddles and vibrations along the guest's chains of hops, in VASP, 3 runs (109 atoms): 11,959 to 37,941 s each on 32 vCPUs (AMD EPYC, Intel Xeon).", "the guest in the host's atoms' places, on the learned potential PET-MAD-S 1.6, 3 runs (109 atoms): 1,574 to 3,105 s each on 32 vCPUs (AMD EPYC, Intel Xeon).", "r²SCAN single points of the guest's gas or crystal, in VASP (2 atoms): 250 s on 16 vCPUs (Intel Xeon).", "PBEsol single points of the guest's gas or crystal, in VASP (2 atoms): 216 s on 16 vCPUs (AMD EPYC).", "RPBE single points of the guest's gas or crystal, in VASP (2 atoms): 210 s on 16 vCPUs (Intel Xeon)."]}